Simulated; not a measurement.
{"formula": "Ti2MnIr2AuAl2", "space_group": "P-4m2", "property": "electric field gradients and quadrupole couplings", "method": {"name": "r²SCAN", "program": "dft", "known_error": "These runs use's own PAW data, which differ from the ground state's."}, "notes": ["The gradients are for atoms at rest. Vzz is the tensor's principal value of largest size. A coupling is the size of eQVzz/h, for the isotope's tabulated quadrupole moment Q (Stone, IAEA, INDC(NDS)-0833, 2021). A site's number counts its element's sites in the structure's order.", "Spin–orbit coupling is left out, which can move the gradients at and beside Ir and Au. In our tests it moved some heavy elements' by next to nothing, and Bi's in Bi₂Se₃ by over half."], "caution": "Some of these results are doubtful; see the notes after them.", "structure": {"cell": {"a": 4.271, "c": 6.255}, "sites": [["Ti", "2g", 0, 0.5, 0.2319], ["Mn", "1a", 0, 0, 0], ["Ir", "1b", 0.5, 0.5, 0], ["Ir", "1d", 0, 0, 0.5], ["Au", "1c", 0.5, 0.5, 0.5], ["Al", "2g", 0, 0.5, 0.7601]], "relaxed_in": "r²SCAN", "starting_structure": "a calculated one from the Open Quantum Materials Database"}, "values": {"sites": {"Ti": {"Vzz_1e21_V_per_m2": -0.51, "asymmetry": 0.22, "isotope": "49Ti", "quadrupole_coupling_size_MHz": 3.06, "highest_NQR_line_MHz": 0.653}, "Mn": {"Vzz_1e21_V_per_m2": 0.04}, "Ir1": {"Vzz_1e21_V_per_m2": 13.5, "asymmetry": 0.0, "isotope": "191Ir", "quadrupole_coupling_size_MHz": 267, "highest_NQR_line_MHz": 134}, "Ir2": {"Vzz_1e21_V_per_m2": -11.6, "asymmetry": 0.0, "isotope": "191Ir", "quadrupole_coupling_size_MHz": 229, "highest_NQR_line_MHz": 115}, "Au": {"Vzz_1e21_V_per_m2": 4.26, "asymmetry": 0.0, "Vzz_axis": "along c", "isotope": "197Au", "quadrupole_coupling_size_MHz": 56.3, "highest_NQR_line_MHz": 28.2}, "Al": {"Vzz_1e21_V_per_m2": -0.65, "asymmetry": 0.15, "isotope": "27Al", "quadrupole_coupling_size_MHz": 2.31, "highest_NQR_line_MHz": 0.691}}}, "ground_state": {"method": "r²SCAN", "program": "dft", "energy_above_hull_meV_per_atom": 80, "magnetic_order": "none"}, "notes_on_the_results": {"notes": ["By Löwdin's projections in the DFT code, Au's d orbitals hold 9.56 electrons, and dxy + dx²−y² − (dxz + dyz)/2 − dz² is −0.01, with z along the axis of Vzz. These counts move charge from anions to cations, so they compare only between sites with like neighbours, and to about 0.03 electron. A positive imbalance makes Vzz more positive, but uneven p orbitals, which aren't counted, often outweigh it.", "The gradient at Au is less sure than the known error says. Those of linear gold(I) were 11 to 38% too small, and those of square-planar gold(III) up to 1.9 mm/s off, most of all where the measured one is near zero.", "The gradient at Ir1 and Ir2 is less sure than the known error says.", "At Ti, Mn, Ir1, Ir2 and Al, a coarser mesh of k-points may change the gradient by up to a quarter, or by 0.04 × 10²¹ V/m² where it is small.", "At Mn the asymmetry comes out as 0.00, and 55Mn's coupling and highest NQR line as 0.318 and 0.095 MHz. Only Vzz is given as a value, and it shows only that the gradient is near zero, since in a metal so small a one may be mostly the k-mesh's noise."]}, "run_times": {"this_property": ["r²SCAN single point with electric field gradients (8 atoms, 3,528 k-points): 2.7 min on 4 vCPUs (Intel Xeon).", "r²SCAN single point with electric field gradients on a coarser k-mesh as a check (8 atoms, 1,620 k-points): 26 s on 4 vCPUs (Intel Xeon).", "r²SCAN single point (8 atoms, 768 k-points): 29 s on 4 vCPUs (AMD EPYC).", "Together these used 14 vCPU-minutes."]}}